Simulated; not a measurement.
{"formula": "Mn5FeRh6", "space_group": "Immm", "property": "electric field gradients and quadrupole couplings", "method": {"name": "r²SCAN", "program": "dft", "known_error": "In our tests on 74 crystals, none a known magnet or with a U, 83 quadrupole couplings lay typically 10% from the measured ones, but small ones can be far off, and in four salts with nearly degenerate d orbitals Fe's Mössbauer splittings were mostly 1.6 to 3 times too large."}, "notes": ["The gradients are for atoms at rest. Vzz is the tensor's principal value of largest size. A coupling is the size of eQVzz/h, for the isotope's tabulated quadrupole moment Q (Stone, IAEA, INDC(NDS)-0833, 2021). A site's number counts its element's sites in the structure's order.", "The gradients are those of the magnetic state, whose order, uneven filling of the orbitals or slight distortion can give a site a gradient or an asymmetry that the structure's symmetry forbids. Where it makes a site's atoms differ, the largest is given. An NQR line leaves out the hyperfine field of that order, which would split it.", "The remaining notes are on the crystal's structure and ground state.", "r²SCAN can give a metal moments that are too large, or that the real one lacks, and can choose the wrong order.", "r²SCAN's large moments on Mn made several metals' volumes over 5% too large in our tests."], "caution": "Some of these results are doubtful; see the notes after them.", "values": {"sites": {"Mn1": {"Vzz_1e21_V_per_m2": -0.84, "asymmetry": 0.24, "Vzz_axis": "along c", "isotope": "55Mn", "quadrupole_coupling_size_MHz": 6.71, "highest_NQR_line_MHz": 1.99}, "Mn2": {"Vzz_1e21_V_per_m2": -0.56, "asymmetry": 0.72, "Vzz_axis": "along c", "isotope": "55Mn", "quadrupole_coupling_size_MHz": 4.5, "highest_NQR_line_MHz": 1.25}, "Mn3": {"Vzz_1e21_V_per_m2": -0.85, "asymmetry": 0.36, "Vzz_axis": "along c", "isotope": "55Mn", "quadrupole_coupling_size_MHz": 6.76, "highest_NQR_line_MHz": 1.98}, "Fe": {"Vzz_1e21_V_per_m2": -0.94, "asymmetry": 0.57}, "Rh1": {"Vzz_1e21_V_per_m2": -2.4, "asymmetry": 0.72}, "Rh2": {"Vzz_1e21_V_per_m2": -1.63, "asymmetry": 0.53}}}, "structure": {"cell": {"a": 4.238, "b": 6.182, "c": 12.748}, "sites": [["Mn", "2a", 0, 0, 0], ["Mn", "4i", 0, 0, 0.3311], ["Mn", "4j", 0.5, 0, 0.1651], ["Fe", "2d", 0.5, 0, 0.5], ["Rh", "4h", 0, 0.2433, 0.5], ["Rh", "8l", 0, 0.2534, 0.1659]], "relaxed_in": "r²SCAN", "starting_structure": "a guess, made by putting other elements into another crystal's structure, and relaxing or resizing it with learned potentials"}, "ground_state": {"method": "r²SCAN", "program": "dft", "energy_above_hull_meV_per_atom": 0, "magnetic_order": "antiferromagnetic"}, "notes_on_the_results": {"notes": ["By Löwdin's projections, Mn1's d orbitals hold 5.52 electrons, and dxy + dx²−y² − (dxz + dyz)/2 − dz² is −0.04, with z along the axis of Vzz; Mn2's d orbitals hold 5.49 electrons, and dxy + dx²−y² − (dxz + dyz)/2 − dz² is −0.02, with z along the axis of Vzz; Mn3's d orbitals hold 5.48 electrons, and dxy + dx²−y² − (dxz + dyz)/2 − dz² is −0.03, with z along the axis of Vzz. These counts move charge from anions to cations, so they compare only between sites with like neighbours, and to about 0.03 electron. A positive imbalance makes Vzz more positive, but uneven p orbitals, which aren't counted, often outweigh it.", "At Fe, Rh1 and Rh2, a coarser mesh of k-points may change the gradient by up to a quarter, or by 0.04 × 10²¹ V/m² where it is small.", "The remaining notes are on the crystal's structure and ground state.", "Against the structure on which the magnetic orders were first compared, the lowest one's relaxation strains the crystal by up to 2.3%.", "The ground state leaves out spin–orbit coupling, which is strong on Rh, and can change or remove the moments, and with them the order and any gap."]}, "run_times": {"this_property": ["r²SCAN single point with electric field gradients, 2 runs (24 atoms, spin-polarised): 1.8 min (270 k-points) and 2.5 min (576 k-points) on 16 vCPUs (Intel Xeon).", "r²SCAN single point (24 atoms, 270 k-points, spin-polarised): 45 s on 16 vCPUs (AMD EPYC).", "Together these used 81 vCPU-minutes."]}}